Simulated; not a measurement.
{"formula": "Y8C3S", "space_group": "R-3m", "property": "a calculation that gave no result", "of": {"calculation": "magnetocrystalline anisotropy", "settings": {"functional": "r2SCAN", "self-consistent": false}}, "method": {"name": "magnetocrystalline anisotropy, for the crystal as relaxed in r²SCAN+rVV10", "program": "dft"}, "caution": "The crystal's structure or ground state is in some doubt; see the notes after the results.", "structure": {"cell": {"a": 7.353, "c": 18.322}, "sites": [["Y", "6c", 0, 0, 0.2398], ["Y", "18h", 0.1549, 0.8451, 0.0905], ["C", "9d", 0.5, 0, 0.5], ["S", "3b", 0, 0, 0.5]], "relaxed_in": "r²SCAN+rVV10", "starting_structure": "a calculated one from the Alexandria database"}, "ground_state": {"method": "r²SCAN+rVV10", "program": "dft", "energy_above_hull_meV_per_atom": 49, "magnetic_order": "ferromagnetic", "kind_of_order_is_decided_in_this_method": false}, "notes_on_the_results": {"notes": ["The anisotropy is not settled, since the spins' response to spin–orbit coupling could not be solved.", "The remaining notes are on the crystal's structure and ground state.", "The magnetic order is undecided, since the lowest states are too close to rank with confidence. DFT often gives a metal weak moments that the real one lacks, so this one's may not be real."]}, "run_times": {"this_calculation": ["r²SCAN single point with force-theorem magnetic anisotropy, stopped by an error (12 atoms, 5×5×5 k-mesh, spin-polarised): 28 s on 16 vCPUs (AMD EPYC)."]}}